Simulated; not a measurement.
{"title": "Dissociative adsorption, on bare monoclinic HfO₂(-111): CoCp₂ dissociates at its bond to Cp", "sort": "dissociative adsorption", "process": "Steps of this sort occur in chemical vapour and atomic layer deposition. These molecules and this surface are one of many combinations that were calculated for comparison, and need not be a working process.", "equation": "CoCp₂ → Co(C₅H₅)* + C₅H₅*", "notation": "A star marks what is bound to the surface. Cp is cyclopentadienyl.", "surface": "bare monoclinic HfO₂(-111)", "molecules": ["CoCp₂, bis(cyclopentadienyl)cobalt"], "series": [{"series": "on several surfaces: CoCp₂ dissociates at its bond to Cp", "what_changes": "the surface", "here": "bare monoclinic HfO₂(-111)"}, {"series": "on bare monoclinic HfO₂(-111): M(C₅H₅)₂ dissociates at its bond to Cp", "what_changes": "the central atom M", "here": "Co"}], "method": {"slab": "The slab was cut from the bulk crystal, with 3 trilayers, of which the lowest is held. Its back is bare and relaxed. The cell has r²SCAN+rVV10's own lattice constants. For this record DFT relaxed all but the 36 held atoms of the slab's 108 (Hf₃₆O₇₂), in a periodic cell of 11.87 by 12.09 Å at 114° (1.31 nm²) that is 27.5 Å high.", "dft": "Plane-wave PAW DFT in our DFT code, with a cutoff of 540 eV (around which the plane waves fade out), the Γ point alone, Gaussian smearing of 0.01 eV and a dipole correction. Each gas is one molecule in a box, at the same cutoff. Structures were converged on r²SCAN+rVV10's own forces, to 0.03 eV/Å unless a doubt says otherwise, by our optimiser, in which a learned potential only chooses the next point. Each energy is then a single point with a search for lower electronic states, magnetic ones included. The values in HSE06-D3(BJ), rev-vdW-DF2 and RPBE are such single points on r²SCAN+rVV10's structures, and not those methods' own minima or saddles. RPBE has no dispersion term, so can put a state that dispersion binds, as it does a large adsorbed molecule, far too high.", "search": "Paths were searched with the potential PET-MAD (PET-MAD-S 1.6, learned from r²SCAN without spin), with D3(BJ) added. From 16 choices of reacting atoms it relaxed 224 poses with the bonds half made, tried to climb from 33 of them to saddles, and drove the bonds from 52 other starts, and found 22 paths, repeats included. The choices were of these sorts: with the molecule's Co brought to an O atom bonded to two Hf, and its C to a Hf atom bonded to six O, across the bond between those; with the molecule's Co brought to an O atom bonded to two Hf, and its C to a Hf atom bonded to six O; with the molecule's Co brought to an O atom bonded to three Hf, and its C to a Hf atom bonded to six O, across the bond between those; with the molecule's Co brought to an O atom bonded to three Hf, and its C to a Hf atom bonded to six O; with the molecule's Co brought to an O atom bonded to four Hf, and its C to a Hf atom bonded to six O; with the molecule's Co brought to an O atom bonded to four Hf, and its C to a Hf atom bonded to six O, across the bond between those. A second learned potential made 179 further searches for saddles and relaxed 200 poses of the adsorbed gas. The path that is given began as the second potential's proposal. 2 of the lowest paths were then tried in DFT. The record gives one that runs downhill from the gas if there is one, and otherwise the lowest, preferring those without side reactions. Each saddle has a negative curvature in DFT, and was followed down on both sides. A lower path, or another reaction altogether, may exist. Any barrier between the gas and the path's start wasn't searched for in DFT.", "zero_point_terms": "They are harmonic, from the vibrations of 19 atoms at and around the reacting bonds, with all the others held. Each is for r²SCAN+rVV10's own states, and needn't suit a method whose value is between others. None is given for a value whose free molecule isn't wholly among those atoms.", "warnings": "The optimiser's points go through the program's interface for dynamics, which can warn of a trajectory's energy whenever the search jumps to an unrelated structure. A real change of electronic state at a given structure shows against its single point, and is then listed as a doubt."}, "known_errors": ["This sort of step missed our check against measurements. Against 2 measured activation energies of water's and methanol's sticking on Si(001), with zero-point terms added, r²SCAN+rVV10 was off by 0.45 eV on average (123% of their mean size), and too low in each. On the same structures the error was 0.27 eV (74%) in HSE06-D3(BJ), 0.33 eV (92%) in rev-vdW-DF2, 0.15 eV (40%) in RPBE. An apparent activation energy of sticking is only a rough measure of the saddle's energy from the gas. No precursor was checked.", "In 97 random steps of this kind, searched with one potential, a second search with twice the tries found a path more than 0.1 eV lower, or one with no barrier, in 16, where barriers averaged 0.9 eV. Three slower ones hadn't ended, and neither search can find a mechanism that wasn't among its routes.", "On our structures, mostly of non-metals, VASP's single points repeated 133 of r²SCAN+rVV10's barriers to 0.008 eV on average (1% of their mean size), and 159 reaction energies to 0.012 eV (1%). A finer k-mesh moved such values by under 0.01 eV on average (under 1%), and by 0.17 eV at most.", "Energies are electronic ones, extrapolated to no smearing, with no zero-point, thermal or entropy terms and no spin–orbit coupling. They hold for this slab and coverage, and the slab's size wasn't varied for this case."], "doubts": ["Some of these results are doubtful; see the notes after them."], "reacting_bonds": {"site_and_mechanism": "with the molecule's Co brought to an O atom bonded to two Hf, and its C to a Hf atom bonded to six O, across the bond between those", "bonds_to_form": ["Co109–O107", "C120–Hf97"], "bonds_to_break": ["Co109–C120", "Co109–C121", "Co109–C122", "Co109–C123", "Co109–C124"], "bonds_free_to_break_or_stay": ["O107–Hf97"]}, "outcome": "Three saddles were found on the path.", "values": [{"quantity": "barrier", "definition": "The energy of saddle 1 less that of the adsorbed complex. It's the path's largest rise from a minimum to a later saddle. The path itself starts 0.04 eV above the latter, and no barrier between those two was calculated.", "eV": {"r²SCAN+rVV10": 1.49, "HSE06-D3(BJ)": 1.4, "rev-vdW-DF2": 1.54, "RPBE": 1.66}, "agreement": "The slab's 3 methods with dispersion span 0.14 eV, or 9% of r²SCAN+rVV10's value.", "zero_point_term_to_add_eV": {"r²SCAN+rVV10": -0.04}}, {"quantity": "saddle's energy from the gas", "definition": "The energy of saddle 1 less that of the reactants apart. It's negative where the saddle lies below the gas's level.", "eV": {"r²SCAN+rVV10": 0.35, "HSE06-D3(BJ)": 0.23, "rev-vdW-DF2": 0.61, "RPBE": 1.93}, "agreement": "The slab's 3 methods with dispersion agree on the sign, and span 0.38 eV, or 109% of r²SCAN+rVV10's value. RPBE, without dispersion, has the same sign as r²SCAN+rVV10."}, {"quantity": "reverse barrier", "definition": "The energy of saddle 1 less that of the path's end. It's the largest such rise on the way back from the path's end.", "eV": {"r²SCAN+rVV10": 1.53, "HSE06-D3(BJ)": 2.03, "rev-vdW-DF2": 1.06, "RPBE": 0.73}, "agreement": "The slab's 3 methods with dispersion span 0.97 eV, or 63% of r²SCAN+rVV10's value.", "zero_point_term_to_add_eV": {"r²SCAN+rVV10": -0.02}}, {"quantity": "largest rise", "definition": "Each method's own largest rise from one state to a later one, between the reactants and the products, among the states that it calculated. In r²SCAN+rVV10 it's from the adsorbed complex to saddle 1.", "eV": {"r²SCAN+rVV10": 1.49, "HSE06-D3(BJ)": 1.4, "rev-vdW-DF2": 1.54, "RPBE": 1.93}, "agreement": "The slab's 3 methods with dispersion span 0.14 eV, or 9% of r²SCAN+rVV10's value.", "zero_point_term_to_add_eV": {"r²SCAN+rVV10": -0.04}}, {"quantity": "adsorption energy", "definition": "The energy of the adsorbed complex less that of the reactants apart. It's negative where the gas binds, before it reacts. Only places near the reacting sites were searched.", "eV": {"r²SCAN+rVV10": -1.14, "HSE06-D3(BJ)": -1.17, "rev-vdW-DF2": -0.92, "RPBE": 0.27}, "agreement": "The slab's 3 methods with dispersion agree on the sign, and span 0.25 eV, or 22% of r²SCAN+rVV10's value. RPBE, without dispersion, has the opposite sign to r²SCAN+rVV10."}, {"quantity": "reaction energy", "definition": "The energy of the path's end less that of the reactants apart. It's negative where the step releases energy. The product is the minimum in which this path ends, and may not be the lowest.", "eV": {"r²SCAN+rVV10": -1.18, "HSE06-D3(BJ)": -1.8, "rev-vdW-DF2": -0.45, "RPBE": 1.2}, "agreement": "The slab's 3 methods with dispersion agree on the sign, and span 1.35 eV, or 114% of r²SCAN+rVV10's value. RPBE, without dispersion, has the opposite sign to r²SCAN+rVV10."}], "rate_constants": {"about": "log₁₀ of rates in s⁻¹ over one saddle at one site, by harmonic transition-state theory. Each takes its method's energies, and r²SCAN+rVV10's quantum vibrations of the atoms that the zero-point terms cover, with those under 50 cm⁻¹ raised to that. The spread is that of the methods with dispersion. It isn't the whole error, since tunnelling, other paths, anharmonic motion and the other atoms' entropy are left out. None is given where a barrier is too low for the theory, or from a molecule that the method binds by under 3kT. They haven't been checked against measurements, and aren't rates of growth or etching.", "tables": [{"of": "From the adsorbed complex over saddle 1. The molecule can desorb instead, so this doesn't rank gases by how readily they react.", "rates": [{"celsius": 100, "log10_per_second": {"r²SCAN+rVV10": -7.4, "HSE06-D3(BJ)": -6.1, "rev-vdW-DF2": -8.0, "RPBE": null}, "spread_in_decades": 1.9}, {"celsius": 200, "log10_per_second": {"r²SCAN+rVV10": -3.2, "HSE06-D3(BJ)": -2.2, "rev-vdW-DF2": -3.7, "RPBE": null}, "spread_in_decades": 1.5}, {"celsius": 300, "log10_per_second": {"r²SCAN+rVV10": -0.5, "HSE06-D3(BJ)": 0.3, "rev-vdW-DF2": -0.9, "RPBE": null}, "spread_in_decades": 1.2}, {"celsius": 400, "log10_per_second": {"r²SCAN+rVV10": 1.4, "HSE06-D3(BJ)": 2.1, "rev-vdW-DF2": 1.1, "RPBE": null}, "spread_in_decades": 1.0}]}, {"of": "Backwards from the path's end over saddle 1.", "rates": [{"celsius": 100, "log10_per_second": {"r²SCAN+rVV10": -8.0, "HSE06-D3(BJ)": -14.7, "rev-vdW-DF2": -1.7, "RPBE": 2.8}, "spread_in_decades": 13.0}, {"celsius": 200, "log10_per_second": {"r²SCAN+rVV10": -3.7, "HSE06-D3(BJ)": -8.9, "rev-vdW-DF2": 1.3, "RPBE": 4.8}, "spread_in_decades": 10.2}, {"celsius": 300, "log10_per_second": {"r²SCAN+rVV10": -0.8, "HSE06-D3(BJ)": -5.2, "rev-vdW-DF2": 3.3, "RPBE": 6.2}, "spread_in_decades": 8.5}, {"celsius": 400, "log10_per_second": {"r²SCAN+rVV10": 1.2, "HSE06-D3(BJ)": -2.5, "rev-vdW-DF2": 4.7, "RPBE": 7.1}, "spread_in_decades": 7.2}]}]}, "notes": ["A separate search over sites and conformers found no product of this equation alone that lies more than 0.05 eV below this path's.", "In HSE06-D3(BJ) the atoms' moments differ much from r²SCAN+rVV10's in saddle 2.", "rev-vdW-DF2's values are less sure, since the program warned of saddle 3 and the path's end (changed spin).", "In rev-vdW-DF2 the atoms' moments differ much from r²SCAN+rVV10's in saddle 3 and the path's end.", "RPBE's values are less sure, since the program warned of saddle 3 and the path's end (changed spin).", "In RPBE the atoms' moments differ much from r²SCAN+rVV10's in saddle 3 and the path's end."], "states": {"about": "All of these are r²SCAN+rVV10's, unless a key names another method. An atom's number is its place in the cell, and a bonded neighbour is any atom within about 1.3 times the sum of the covalent radii, which at a saddle can be a mere contact. Energies count from the surface before the step, with any arriving gas far away. An imaginary wavenumber is from DFT's curvature along a direction that the optimiser's model gave, so its size is a lower limit. Atoms' moments are Hirshfeld's. A slab's gap and edges are those of the whole thin slab at its k-points, surface states and underside included, so they aren't the material's own. Where a molecule has no bound empty level, its LUMO is a state of its box. The dipole is the whole cell's, and is positive where its positive end is on top.", "in_order": [{"state": "the surface before the step", "is": "a minimum", "lengths_Å": {"O107–Hf97": 1.97}, "bonded_neighbours_Å": {"Hf97": "O107 1.97, O73 1.99, O94 2.11, O76 2.24, O100 2.26, O103 2.26", "O107": "Hf83 1.97, Hf97 1.97"}, "bader_charges_e": {"Hf97": 2.69, "O107": -1.25}, "gap_eV": {"r²SCAN+rVV10": 4.56, "HSE06-D3(BJ)": 5.67}, "band_edges_from_the_vacuum_eV": {"r²SCAN+rVV10": {"highest_filled": -6.86, "lowest_empty": -2.3}, "HSE06-D3(BJ)": {"highest_filled": -7.54, "lowest_empty": -1.87}}, "dipole_e_Å": 0.0}, {"state": "the arriving gas", "is": "a molecule of CoC₁₀H₁₀", "lengths_Å": {"Co109–C120": 2.09, "Co109–C121": 2.07, "Co109–C122": 2.12, "Co109–C123": 2.06, "Co109–C124": 2.11}, "bonded_neighbours_Å": {"Co109": "10 C at 2.06 to 2.12", "C120": "H125 1.08, C124 1.41, C121 1.44, Co109 2.09", "C121": "H126 1.08, C122 1.41, C120 1.44, Co109 2.07", "C122": "H127 1.08, C121 1.41, C123 1.43, Co109 2.12", "C123": "H128 1.08, C122 1.43, C124 1.43, Co109 2.06", "C124": "H129 1.08, C120 1.41, C123 1.43, Co109 2.11"}, "bader_charges_e": {"Co109": 0.78, "C120": -0.12, "C121": -0.13, "C122": -0.1, "C123": -0.14, "C124": -0.1}, "moments_muB": {"molecule": 1.0, "Co109": 0.81}, "homo_lumo_gap_eV": {"r²SCAN+rVV10": 0.87, "HSE06-D3(BJ)": 2.43}}, {"state": "the adsorbed complex", "is": "a minimum off the path, the lowest that was found with the gas whole, which may lie at another site", "energy_eV": -1.14, "lengths_Å": {"Co109–C120": 2.05, "Co109–C121": 2.11, "Co109–C122": 2.06, "Co109–C123": 2.09, "Co109–C124": 2.1, "C112–Hf93": 2.94, "C110–Hf88": 3.01}, "bonded_neighbours_Å": {"Hf88": "O96 2.05, O77 2.11, O79 2.11, O67 2.12, O101 2.13, O86 2.14", "Hf93": "O72 2.03, O86 2.09, O105 2.09, O96 2.13, O81 2.22, O100 2.26", "Co109": "10 C at 2.04 to 2.13", "C110": "H115 1.08, C114 1.42, C111 1.44, Co109 2.11", "C112": "H117 1.08, C113 1.43, C111 1.43, Co109 2.13", "C120": "H125 1.08, C121 1.42, C124 1.44, Co109 2.05", "C121": "H126 1.08, C122 1.41, C120 1.42, Co109 2.11", "C122": "H127 1.08, C121 1.41, C123 1.44, Co109 2.06", "C123": "H128 1.08, C124 1.41, C122 1.44, Co109 2.09", "C124": "H129 1.08, C123 1.41, C120 1.44, Co109 2.10"}, "bader_charges_e": {"Hf88": 2.68, "Hf93": 2.69, "Co109": 0.79, "C110": -0.2, "C112": -0.19, "C120": -0.13, "C121": -0.1, "C122": -0.13, "C123": -0.11, "C124": -0.1, "sum over the atoms from the gas": 0.07}, "moments_muB": {"cell": 1.0, "Co109": 0.81}, "gap_eV": {"r²SCAN+rVV10": 1.08, "HSE06-D3(BJ)": 2.56}, "dipole_e_Å": 0.52}, {"state": "the path's start", "is": "a minimum", "energy_eV": -1.1, "lengths_Å": {"Co109–O107": 5.39, "C120–Hf97": 6.56, "Co109–C120": 2.1, "Co109–C121": 2.06, "Co109–C122": 2.09, "Co109–C123": 2.11, "Co109–C124": 2.05, "O107–Hf97": 1.98}, "other_bonds_since_the_reactants": "Hf89–C112 formed"}, {"state": "saddle 1", "is": "a saddle", "energy_eV": 0.35, "lengths_Å": {"Co109–O107": 2.5, "C120–Hf97": 2.57, "Co109–C120": 2.75, "Co109–C121": 2.81, "Co109–C122": 2.37, "Co109–C123": 2.01, "Co109–C124": 2.21, "O107–Hf97": 2.01}, "angles_deg": {"C120–Co109–O107": 72, "C121–Co109–O107": 73, "C122–Co109–O107": 99, "C123–Co109–O107": 125, "C124–Co109–O107": 100, "Hf97–O107–Co109": 102, "Co109–C120–Hf97": 83, "O107–Hf97–C120": 84}, "imaginary_wavenumber_per_cm": 91, "bonded_neighbours_Å": {"Hf97": "O107 2.01, O73 2.07, O94 2.09, O103 2.26, O76 2.26, O100 2.32, C120 2.57", "O107": "Hf83 2.00, Hf97 2.01", "Co109": "8 C at 2.01 to 2.37", "C120": "H125 1.09, C121 1.42, C124 1.44, Hf97 2.57", "C121": "H126 1.08, C122 1.40, C120 1.42", "C122": "H127 1.08, C121 1.40, C123 1.43, Co109 2.37", "C123": "H128 1.08, C124 1.42, C122 1.43, Co109 2.01", "C124": "H129 1.08, C123 1.42, C120 1.44, Co109 2.21"}, "bader_charges_e": {"Hf97": 2.68, "O107": -1.28, "Co109": 0.87, "C120": -0.23, "C121": -0.03, "C122": -0.11, "C123": -0.13, "C124": -0.13, "sum over the atoms from the gas": 0.06}, "moments_muB": {"cell": 1.0, "Co109": 0.94}, "gap_eV": {"r²SCAN+rVV10": 0.94, "HSE06-D3(BJ)": 2.31}, "dipole_e_Å": 0.48}, {"state": "intermediate 1", "is": "a minimum", "energy_eV": -0.62, "lengths_Å": {"Co109–O107": 1.84, "C120–Hf97": 3.8, "Co109–C120": 4.47, "Co109–C121": 4.25, "Co109–C122": 3.01, "Co109–C123": 2.25, "Co109–C124": 3.46, "O107–Hf97": 2.06}, "other_bonds_since_the_reactants": "Hf90–C120 and Co109–H128 formed"}, {"state": "saddle 2", "is": "a saddle", "energy_eV": -0.48, "lengths_Å": {"Co109–O107": 1.83, "C120–Hf97": 3.15, "Co109–C120": 4.04, "Co109–C121": 4.61, "Co109–C122": 3.9, "Co109–C123": 2.59, "Co109–C124": 2.68, "O107–Hf97": 2.08}, "angles_deg": {"C120–Co109–O107": 82, "C121–Co109–O107": 83, "C122–Co109–O107": 89, "C123–Co109–O107": 97, "C124–Co109–O107": 89, "Hf97–O107–Co109": 114, "Co109–C120–Hf97": 53, "O107–Hf97–C120": 105}, "imaginary_wavenumber_per_cm": 66, "bonded_neighbours_Å": {"Hf97": "O73 2.04, O107 2.08, O94 2.14, O100 2.16, O76 2.17, O103 2.23, C124 2.85", "O107": "Co109 1.83, Hf83 2.05, Hf97 2.08", "Co109": "O107 1.83, C112 2.02, C113 2.04, C110 2.08, C114 2.09, C111 2.10", "C120": "H125 1.08, C121 1.42, C124 1.42", "C121": "H126 1.08, C120 1.42, C122 1.42, Hf90 2.60", "C122": "H127 1.08, C123 1.39, C121 1.42", "C123": "H128 1.09, C122 1.39, C124 1.43", "C124": "H129 1.09, C120 1.42, C123 1.43, Hf97 2.85"}, "bader_charges_e": {"Hf97": 2.69, "O107": -1.27, "Co109": 0.94, "C120": -0.16, "C121": -0.23, "C122": -0.05, "C123": -0.12, "C124": -0.23, "sum over the atoms from the gas": 0.03}, "moments_muB": {"cell": 1.0, "Co109": 0.91}, "gap_eV": {"r²SCAN+rVV10": 1.5, "HSE06-D3(BJ)": 2.85}, "dipole_e_Å": 0.39, "other_bonds_since_the_reactants": "Hf90–C121 formed"}, {"state": "intermediate 2", "is": "a minimum", "energy_eV": -0.62, "lengths_Å": {"Co109–O107": 1.84, "C120–Hf97": 3.01, "Co109–C120": 3.49, "Co109–C121": 4.48, "Co109–C122": 4.23, "Co109–C123": 2.97, "Co109–C124": 2.25, "O107–Hf97": 2.06}, "other_bonds_since_the_reactants": "Hf90–C121 and Co109–H129 formed"}, {"state": "saddle 3", "is": "a saddle", "energy_eV": -0.56, "lengths_Å": {"Co109–O107": 1.78, "C120–Hf97": 2.66, "Co109–C120": 3.35, "Co109–C121": 4.74, "Co109–C122": 5.34, "Co109–C123": 4.59, "Co109–C124": 3.25, "O107–Hf97": 2.13}, "angles_deg": {"C120–Co109–O107": 70, "C121–Co109–O107": 66, "C122–Co109–O107": 66, "C123–Co109–O107": 71, "C124–Co109–O107": 75, "Hf97–O107–Co109": 125, "Co109–C120–Hf97": 70, "O107–Hf97–C120": 84}, "imaginary_wavenumber_per_cm": 85, "bonded_neighbours_Å": {"Hf97": "O73 2.06, O107 2.13, O94 2.14, O100 2.15, O76 2.17, O103 2.22, C120 2.66", "O107": "Co109 1.78, Hf83 2.08, Hf97 2.13", "Co109": "O107 1.78, C112 2.05, C114 2.09, C113 2.10, C111 2.11, C110 2.12", "C120": "H125 1.09, C124 1.42, C121 1.42, Hf97 2.66", "C121": "H126 1.08, C122 1.42, C120 1.42, Hf90 2.82", "C122": "H127 1.08, C121 1.42, C123 1.42, Hf90 2.61", "C123": "H128 1.08, C124 1.39, C122 1.42", "C124": "H129 1.09, C123 1.39, C120 1.42"}, "bader_charges_e": {"Hf97": 2.7, "O107": -1.3, "Co109": 1.06, "C120": -0.23, "C121": -0.18, "C122": -0.23, "C123": -0.06, "C124": -0.06, "sum over the atoms from the gas": 0.05}, "moments_muB": {"cell": 3.0, "Co109": 2.45, "O107": 0.13}, "gap_eV": {"r²SCAN+rVV10": 1.22, "HSE06-D3(BJ)": 2.82}, "dipole_e_Å": 0.37, "other_bonds_since_the_reactants": "Hf90–C121 and Hf90–C122 formed"}, {"state": "the path's end", "is": "a minimum", "energy_eV": -1.18, "lengths_Å": {"Co109–O107": 1.91, "C120–Hf97": 2.57, "Co109–C120": 4.36, "Co109–C121": 5.72, "Co109–C122": 5.68, "Co109–C123": 5.5, "Co109–C124": 4.22, "O107–Hf97": 2.12}, "bonded_neighbours_Å": {"Hf97": "O73 2.08, O107 2.12, O94 2.13, O100 2.16, O76 2.22, O103 2.24, C120 2.57", "O107": "Co109 1.91, Hf83 2.06, Hf97 2.12", "Co109": "O107 1.91, O104 2.07, C112 2.18, C113 2.19, C111 2.21, C114 2.23, C110 2.27", "C120": "H125 1.09, C124 1.42, C121 1.43, Hf97 2.57", "C121": "H126 1.08, C122 1.42, C120 1.43, Hf90 2.82", "C122": "H127 1.08, C121 1.42, C123 1.42, Hf90 2.60", "C123": "H128 1.08, C124 1.39, C122 1.42", "C124": "H129 1.08, C123 1.39, C120 1.42"}, "bader_charges_e": {"Hf97": 2.7, "O107": -1.3, "Co109": 1.11, "C120": -0.24, "C121": -0.18, "C122": -0.24, "C123": -0.07, "C124": -0.04, "sum over the atoms from the gas": 0.06}, "moments_muB": {"cell": 3.0, "Co109": 2.46}, "gap_eV": {"r²SCAN+rVV10": 1.44, "HSE06-D3(BJ)": 3.32}, "dipole_e_Å": 0.1, "other_bonds_since_the_reactants": "Hf90–C121, Hf90–C122 and O104–Co109 formed"}]}, "structures": {"about": "Positions in Å of the reacting groups and the atoms that hold them, with the vacuum along +z. The slab is periodic in its plane, so two bonded atoms may be printed a cell apart. The minima and saddles are r²SCAN+rVV10's.", "the path's start": "O73 0.38 10.01 12.29; O76 -2.38 10.92 12.62; Hf83 2.07 9.14 13.36; Hf89 2.68 13.03 13.39; Hf90 -3.59 9.35 13.33; O94 0.71 12.49 13.71; Hf97 -0.53 10.83 13.85; O100 -1.74 8.95 14.24; O103 -1.68 12.72 14.34; O104 3.93 9.03 14.35; O107 1.00 9.99 14.79; Co109 3.11 13.62 18.17; C110 4.47 14.24 16.71; C111 3.11 14.44 16.30; C112 2.48 13.16 16.17; C113 3.39 12.20 16.71; C114 4.63 12.86 16.99; H115 5.20 15.02 16.88; H116 2.65 15.40 16.08; H117 1.43 12.98 16.01; H118 3.19 11.14 16.81; H119 5.54 12.39 17.33; C120 1.41 13.73 19.40; C121 2.28 12.69 19.81; C122 3.54 13.28 20.19; C123 3.46 14.67 19.98; C124 2.16 14.94 19.42; H125 0.40 13.62 19.05; H126 2.04 11.64 19.86; H127 4.40 12.74 20.55; H128 4.25 15.39 20.12; H129 1.81 15.91 19.11", "saddle 1": "O73 0.37 9.98 12.36; O76 -2.38 10.93 12.66; Hf83 2.04 9.13 13.37; Hf89 2.66 13.03 13.32; Hf90 -3.59 9.33 13.31; O94 0.73 12.48 13.78; Hf97 -0.56 10.85 14.00; O100 -1.73 8.85 14.12; O103 -1.68 12.78 14.31; O104 3.94 9.03 14.34; O107 1.04 9.99 14.88; Co109 1.00 10.99 17.17; C110 1.98 12.43 18.20; C111 2.43 12.51 16.84; C112 3.01 11.27 16.55; C113 2.99 10.44 17.71; C114 2.40 11.18 18.75; H115 1.46 13.22 18.73; H116 2.31 13.38 16.20; H117 3.34 10.92 15.59; H118 3.35 9.43 17.76; H119 2.20 10.83 19.75; C120 -1.60 10.67 16.34; C121 -1.31 9.41 16.93; C122 -0.65 9.61 18.15; C123 -0.59 11.01 18.39; C124 -1.10 11.67 17.24; H125 -2.46 10.87 15.70; H126 -1.53 8.45 16.49; H127 -0.30 8.83 18.81; H128 -0.33 11.48 19.33; H129 -1.29 12.73 17.15", "saddle 2": "O73 0.44 10.10 12.31; O76 -2.39 10.95 12.66; Hf83 2.11 9.10 13.27; Hf89 2.66 13.03 13.33; Hf90 -3.56 9.36 13.44; O94 0.76 12.49 13.88; Hf97 -0.60 10.85 13.89; O100 -1.53 8.90 13.92; O103 -1.66 12.77 14.28; O104 3.91 9.04 14.34; O107 1.03 9.93 14.79; Co109 1.01 10.02 16.62; C110 1.17 10.51 18.64; C111 1.73 11.56 17.85; C112 2.73 10.99 17.04; C113 2.86 9.59 17.38; C114 1.90 9.31 18.37; H115 0.33 10.60 19.30; H116 1.39 12.59 17.83; H117 3.31 11.51 16.28; H118 3.54 8.89 16.91; H119 1.71 8.34 18.82; C120 -2.93 10.62 16.00; C121 -3.51 9.32 16.05; C122 -2.55 8.43 16.59; C123 -1.42 9.17 16.93; C124 -1.62 10.53 16.53; H125 -3.46 11.54 15.83; H126 -4.56 9.09 15.92; H127 -2.70 7.37 16.76; H128 -0.56 8.77 17.47; H129 -1.06 11.40 16.87", "saddle 3": "O73 0.44 10.07 12.32; O76 -2.38 10.95 12.67; Hf83 2.13 9.09 13.23; Hf89 2.66 13.03 13.33; Hf90 -3.56 9.36 13.46; O94 0.76 12.48 13.88; Hf97 -0.62 10.85 13.92; O100 -1.52 8.89 13.90; O103 -1.66 12.77 14.28; O104 3.92 9.03 14.33; O107 1.10 9.96 14.82; Co109 1.66 10.25 16.49; C110 1.37 10.98 18.46; C111 1.96 11.97 17.67; C112 3.20 11.44 17.15; C113 3.38 10.13 17.68; C114 2.23 9.83 18.45; H115 0.40 11.03 18.93; H116 1.54 12.94 17.43; H117 3.87 11.96 16.48; H118 4.20 9.47 17.47; H119 2.03 8.89 18.95; C120 -1.67 10.54 16.34; C121 -3.04 10.60 15.94; C122 -3.58 9.30 16.07; C123 -2.56 8.45 16.58; C124 -1.41 9.22 16.77; H125 -1.07 11.42 16.55; H126 -3.60 11.52 15.79; H127 -4.63 9.04 16.00; H128 -2.68 7.40 16.78; H129 -0.46 8.84 17.13", "the path's end": "O73 0.42 10.06 12.31; O76 -2.39 10.94 12.68; Hf83 2.07 9.08 13.18; Hf89 2.66 13.03 13.32; Hf90 -3.57 9.36 13.47; O94 0.76 12.48 13.85; Hf97 -0.58 10.82 13.96; O100 -1.52 8.88 13.87; O103 -1.65 12.76 14.29; O104 3.82 9.07 14.43; O107 1.18 9.98 14.79; Co109 2.73 10.03 15.91; C110 2.14 11.00 17.87; C111 3.09 11.80 17.19; C112 4.29 11.04 17.05; C113 4.06 9.76 17.63; C114 2.73 9.73 18.12; H115 1.13 11.28 18.11; H116 2.95 12.83 16.87; H117 5.22 11.41 16.63; H118 4.78 8.96 17.68; H119 2.25 8.90 18.61; C120 -1.58 10.49 16.30; C121 -2.96 10.57 15.95; C122 -3.51 9.28 16.07; C123 -2.49 8.41 16.54; C124 -1.32 9.15 16.70; H125 -0.96 11.35 16.53; H126 -3.52 11.49 15.83; H127 -4.57 9.03 16.03; H128 -2.61 7.35 16.72; H129 -0.36 8.77 17.00"}, "notes_on_the_results": {"doubts": ["The total spin changes between intermediate 2 and saddle 3. The crossing between the spin states wasn't calculated, and may lie higher or slow the step.", "The program warned of the electronic state or energy of saddle 1 (changed spin).", "The program warned of the electronic state or energy of intermediate 1 (changed spin).", "The single point of saddle 2 has a force of 0.26 eV/Å, where the run that made its structure had 0.01.", "The program warned of the electronic state or energy of saddle 2 (changed spin).", "The single point of saddle 3, whose energy is the one used, lies 0.12 eV below the run that made its structure, so the two are probably in different electronic states."]}, "run_times": ["search for the step's paths with the learned potential PET-MAD and D3(BJ) (129 atoms): 15,507 s on 16 vCPUs (AMD EPYC).", "first guesses at the step's saddles with the learned potential PET-MAD and D3(BJ) (129 atoms): 778 s on 16 vCPUs (AMD EPYC).", "searches for saddles and their ends with a learned potential, and not DFT, 3 runs (129 atoms): 20 to 1,024 s each on one shared H100.", "turning groups about their bonds, with no energies: 2 s on 4 vCPUs (AMD EPYC).", "relaxations with a learned potential, and not DFT, 2 runs (129 atoms): 42 to 105 s each on one shared H100.", "checks of the proposed structures with the learned potential PET-MAD and D3(BJ), 2 runs (129 atoms): 25 to 419 s each on 8 vCPUs (AMD EPYC).", "r²SCAN+rVV10 relaxation in our DFT code, with the learned potential PET-MAD choosing the steps, 7 runs (108 to 129 atoms): 40 to 1,210 s each on 16 vCPUs (AMD EPYC, Intel Xeon).", "r²SCAN+rVV10 single point in our DFT code, with a search for lower electronic states, 21 runs (108 to 129 atoms): 84 to 1,532 s each on 16 vCPUs (AMD EPYC, AMD EPYC 9755, Intel Xeon, Intel Xeon 6975P-C).", "r²SCAN+rVV10 relaxation of a molecule in our DFT code, with the learned potential PET-MAD choosing the steps (21 atoms): 61 s on 16 vCPUs (AMD EPYC).", "r²SCAN+rVV10 single point of a molecule in our DFT code, with a search for lower electronic states (21 atoms): 43 s on 16 vCPUs (Intel Xeon).", "r²SCAN+rVV10 search for saddles and their ends in our DFT code, with the learned potential PET-MAD choosing the steps, 2 runs (129 atoms): 15,163 to 35,625 s each on 16 vCPUs (AMD EPYC, Intel Xeon).", "search for the lowest product with the learned potential PET-MAD and D3(BJ) (129 atoms): 615 s on 16 vCPUs (AMD EPYC).", "rev-vdW-DF2 single point of a molecule in our DFT code, with a search for lower electronic states (21 atoms): 41 s on 16 vCPUs (AMD EPYC).", "RPBE single point of a molecule in our DFT code, with a search for lower electronic states (21 atoms): 24 s on 16 vCPUs (AMD EPYC).", "HSE06-D3(BJ) single point of a molecule in our DFT code, with a search for lower electronic states (21 atoms): 21 s on one H200.", "rev-vdW-DF2 single point in our DFT code, with a search for lower electronic states (108 atoms): 39 s on 16 vCPUs (AMD EPYC).", "RPBE single point in our DFT code, with a search for lower electronic states (108 atoms): 36 s on 16 vCPUs (AMD EPYC).", "HSE06-D3(BJ) single point in our DFT code, with a search for lower electronic states (108 atoms): 21 s on one H200.", "rev-vdW-DF2 single points on 5 structures in our DFT code, with a search for lower electronic states (129 atoms): 707 s on 16 vCPUs (AMD EPYC).", "RPBE single points on 5 structures in our DFT code, with a search for lower electronic states (129 atoms): 1,431 s on 16 vCPUs (Intel Xeon 6975P-C).", "HSE06-D3(BJ) single points on 5 structures in our DFT code, with a search for lower electronic states (129 atoms): 240 s on one H100.", "r²SCAN+rVV10 force constants by finite differences in our DFT code, 7 runs (21 to 129 atoms): 501 to 7,071 s each on 16 vCPUs (AMD EPYC, AMD EPYC 9755, Intel Xeon)."]}